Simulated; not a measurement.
{"formula": "CoIrP", "space_group": "F-43m", "property": "optical response and colour of a metal", "method": {"name": "r²SCAN", "program": "dft", "known_error": "In our tests on 21 metals, its reflectance near 633 nm missed the measured one by 4 percentage points in the median, but by 19 to 28 in copper, TiN and AuAl₂, and in an earlier test by 38 in VN."}, "notes": ["The spectrum is that of independent particles, without local fields or spin–orbit coupling. The free electrons' damping isn't calculated, but taken as 0.1 eV. The transitions between bands are smeared by 0.1 eV, and their lifetimes, which would smooth peaks and dips, are left out.", "A reflectance is a flat surface's at normal incidence, and the colour is that of its mirror reflection in daylight. They and ε are means over polarisations. The film is free-standing and has that mean ε, and the sunlight is AM1.5G. The sphere is far smaller than the wavelength, and a value for a range is a mean over photon energy. The dip is the lowest clear local minimum from 390 to 750 nm, and its place is only rough.", "The lowest plasmon is taken as the first energy at which ε₁ rises through zero with an ε₂ under 2, or under 5 if that zero is sharp. The strongest peak of energy loss can lie far higher. Over 8 eV ε₁ often grazes zero, so the plasmon can be many eV wide, and another zero could have counted. Its energy hasn't been tested against measurement."], "structure": {"cell": {"a": 5.35}, "sites": [["Co", "4a", 0, 0, 0], ["Ir", "4b", 0.5, 0.5, 0.5], ["P", "4c", 0.25, 0.25, 0.25]], "relaxed_in": "r²SCAN", "starting_structure": "a calculated one from the Alexandria database"}, "values": {"unscreened_plasma_energy_of_free_electrons_eV": 6.73, "lowest_plasmon_eV": 22.76, "interband_onset_eV": null, "reflectance_percent": {"450 nm": 42, "550 nm": 56, "633 nm": 56, "650 nm": 55}, "permittivity_at_633_nm": {"ε1": -0.12, "ε2": 22}, "dip_in_reflectance": {"wavelength_nm": 460, "reflectance_percent": 41}, "interband_ε2": {"0.5 eV": 24, "0.75 eV": 13, "1 eV": 9.6, "1.25 eV": 11, "1.5 eV": 16, "2 eV": 22, "3 eV": 14, "5 eV": 8.7}, "plasmonic_quality_−ε1/ε2_at_633_nm": 0.01, "colour_CIELAB": {"L*": 79, "a*": -1, "b*": 12, "C*": 12}, "sunlight_absorbed_by_an_opaque_piece_percent": 40, "daylight_through_a_10_nm_film_percent": 26, "absorption_of_a_small_sphere_in_water_um2_per_um3": {"400 to 700 nm": 16, "700 to 1350 nm": 7.1}, "mean_interband_ε2_from_800_to_2500_nm": 13}, "ground_state": {"method": "r²SCAN", "program": "dft", "energy_above_hull_meV_per_atom": 0, "magnetic_order": "none"}, "notes_on_the_results": {"notes": ["The mean ε₁ first rises through zero at 1.44 eV, but with an ε₂ of 16 that is too damped to count as a plasmon. The lowest zero that is sharp, or has little loss, is the plasmon at 22.76 eV.", "Up to 8 eV, the mean ε₂ of the transitions between bands has local peaks of 22 at 1.9 eV, 17 at 3.3 eV and 11 at 4.6 eV. It is already over 1 at 0.3 eV, the lowest energy that is looked at, so no onset is given. A clear window, in which it stays under 1 just above the plasmon, is looked for only where the plasmon lies under 5 eV.", "Between 0.5 and 5 eV, a small sphere of it in water absorbs with its most prominent peak at 4.23 eV, where its cross-section for each volume is 43 μm² per μm³ and ε is 0.63 + 8.6i. By 5 eV that cross-section has risen further, to 52. The sphere's plasmon needs ε₁ near −3.5 and a small ε₂."]}, "run_times": {"this_property": ["r²SCAN single point with independent-particle optics (3 atoms, 12×12×12 k-mesh, 23 empty bands): 60 s on 4 vCPUs (AMD EPYC)."]}}